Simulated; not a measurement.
{"formula": "Sc2Mo4Al3C3", "space_group": "Cmcm", "property": "optical response and colour of a metal", "method": {"name": "r²SCAN", "program": "dft", "known_error": "In our tests on 21 metals, its reflectance near 633 nm missed the measured one by 4 percentage points in the median, but by 19 to 28 in copper, TiN and AuAl₂, and in an earlier test by 38 in VN."}, "notes": ["The spectrum is that of independent particles, without local fields or spin–orbit coupling. The free electrons' damping isn't calculated, but taken as 0.1 eV. The transitions between bands are smeared by 0.1 eV, and their lifetimes, which would smooth peaks and dips, are left out.", "A reflectance is a flat surface's at normal incidence, and the colour is that of its mirror reflection in daylight. They and ε are means over polarisations. The film is free-standing and has that mean ε, and the sunlight is AM1.5G. The sphere is far smaller than the wavelength, and a value for a range is a mean over photon energy.", "The lowest plasmon is taken as the first energy at which ε₁ rises through zero with an ε₂ under 2, or under 5 if that zero is sharp. The strongest peak of energy loss can lie far higher. Over 8 eV ε₁ often grazes zero, so the plasmon can be many eV wide, and another zero could have counted. Its energy hasn't been tested against measurement."], "values": {"unscreened_plasma_energy_of_free_electrons_eV": 2.15, "least_unscreened_plasma_energy_over_polarisations_eV": 1.85, "polarisation_of_plasmon_and_onset": "along c", "lowest_plasmon_eV": 17.63, "interband_onset_eV": null, "reflectance_percent": {"450 nm": 45, "550 nm": 50, "633 nm": 53, "650 nm": 53}, "permittivity_at_633_nm": {"ε1": 0.16, "ε2": 19}, "interband_ε2": {"0.5 eV": 90, "0.75 eV": 54, "1 eV": 37, "1.25 eV": 31, "1.5 eV": 24, "2 eV": 19, "3 eV": 12, "5 eV": 10}, "colour_CIELAB": {"L*": 76, "a*": 1, "b*": 6, "C*": 6}, "sunlight_absorbed_by_an_opaque_piece_percent": 44, "daylight_through_a_10_nm_film_percent": 27, "width_of_hyperbolic_range_eV": 0.0, "absorption_of_a_small_sphere_in_water_um2_per_um3": {"400 to 700 nm": 16, "700 to 1350 nm": 5.3}, "mean_interband_ε2_from_800_to_2500_nm": 43}, "structure": {"cell": {"a": 9.359, "b": 5.371, "c": 13.535}, "sites": [["Sc", "8f", 0, 0.3379, 0.1107], ["Mo", "16h", 0.1616, 0.1725, 0.5789], ["Al", "4c", 0, 0.8126, 0.25], ["Al", "8g", 0.2431, 0.0826, 0.25], ["C", "4a", 0, 0, 0], ["C", "8e", 0.3318, 0, 0]], "relaxed_in": "r²SCAN", "starting_structure": "a calculated one from the Materials Project"}, "ground_state": {"method": "r²SCAN", "program": "dft", "energy_above_hull_meV_per_atom": 0, "magnetic_order": "none"}, "notes_on_the_results": {"notes": ["The free electrons' plasma energy is 2.15 eV (1.9 along a, 2.0 along b and 2.5 along c). The plasmon is given for light polarised along c, where the crystal conducts best. That polarisation's ε₁ first rises through zero at 0.17 eV, but with an ε₂ of 310 that is too damped to count as a plasmon. The lowest zero that is sharp, or has little loss, is the plasmon at 17.63 eV.", "For light polarised along c, the ε₂ of the transitions between bands is already over 1 at 0.3 eV, the lowest energy that is looked at, so no onset is given. A clear window, in which it stays under 1 just above the plasmon, is looked for only where the plasmon lies under 5 eV.", "At 633 nm, by axis, ε is 0.04 + 20i along a, 0.61 + 20i along b and −0.19 + 18i along c.", "The absorption of a small sphere of it in water has no strong, clear peak between 0.5 and 5 eV, but rises to 43 μm² per μm³ by 5 eV. The sphere's plasmon needs ε₁ near −3.5 and a small ε₂.", "From 0.3 eV, the lowest energy that is looked at, to 1.38 eV, ε₁ is negative for one polarisation and positive for another, and that is the widest of several such stretches. But to count as hyperbolic it has to be larger in size than ε₂ in both, and no such range is 0.05 eV wide. Within that stretch it comes nearest at 1.08 eV, where ε is −0.27 + 35i along a, 7.4 + 38i along b and −14 + 35i along c."]}, "run_times": {"this_property": ["r²SCAN single point with independent-particle optics (24 atoms, 192 k-points, 96-point k-mesh for the optics, 266 bands, k·p interpolation between the k-points): 82 s on 16 vCPUs (AMD EPYC)."]}}